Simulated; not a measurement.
{"formula": "C14H17NO5", "space_group": "P2_1", "property": "orbital make-up of the electronic states", "method": {"name": "r²SCAN+rVV10, with Löwdin's projections of the states", "program": "our DFT code", "known_error": "In our tests on 61 crystals, our DFT code and VASP agreed within 0.05 eV on a centre and 1 point on a share nine times in ten, but another choice of orbitals often changes a share by 10 to 60% of itself, and typically moves a centre by 0.1 eV, or by 0.3 for an early metal's d and 0.7 for a metal's p."}, "notes": ["Our DFT code projects the states on free atoms' orbitals, made orthogonal by Löwdin's method, and our own script averages over energy, so counts and shares are approximate.", "A shell's centre is the mean energy of the middle 80% of its filled states, over all its element's atoms, and its marks are the means around their 10% and 90% points. Its count includes its share of the bonds, so a formally empty shell has one too.", "What a shell has below the lowest energy that is counted, as in the 2s bands of N, O and F, is left out, so its count can be short.", "Energies are from the valence-band top, and states are counted down to −12 eV. A shell may have gaps between its marks, so its centre is a mean and needn't be a level. Weight in a distant band can pull a mark far out, and the centre too.", "The shares of the highest filled and the lowest empty state are means over any states that are degenerate with them. Those within 0.3 eV can differ, since a flatter band nearby can outweigh that state.", "The rest of the states lies in shells that aren't named, such as most elements' outer s, or in no orbital, as between the atoms.", "The remaining notes are on the crystal's structure and ground state.", "In a crystal of molecules, the gap in r²SCAN+rVV10 was typically 35 to 45% narrower than by G₀W₀ in our tests."], "values": {"filled_shells": {"C 2p": {"electrons_per_atom": 2.8, "centre_eV": -4.54, "lower_mark_eV": -8.7, "upper_mark_eV": -1.0}, "H 1s": {"electrons_per_atom": 0.7, "centre_eV": -5.03, "lower_mark_eV": -9.5, "upper_mark_eV": -2.4}, "O 2p": {"electrons_per_atom": 4.4, "centre_eV": -3.65, "lower_mark_eV": -7.9, "upper_mark_eV": -0.9}, "N 2p": {"electrons_per_atom": 1.9, "centre_eV": -7.92, "lower_mark_eV": -9.0, "upper_mark_eV": -6.1}}, "shares_within_0.3_eV_of_the_valence_band_top_percent": {"C 2p": 72, "O 2p": 25, "H 1s": 1, "the rest": 1}, "shares_within_0.3_eV_of_the_conduction_band_bottom_percent": {"O 2p": 53, "N 2p": 38, "C 2p": 3, "H 1s": 2, "the rest": 3}, "shares_of_the_highest_filled_state_percent": {"C 2p": 79, "O 2p": 19, "H 1s": 1, "the rest": 1}, "shares_of_the_lowest_empty_state_percent": {"O 2p": 52, "N 2p": 38, "C 2p": 4, "H 1s": 3, "the rest": 4}}, "structure": {"cell": {"a": 10.063, "b": 5.865, "c": 11.207, "beta": 97.32}, "sites": [["C", "2a", 0.0247, 0, 0.138], ["C", "2a", 0.1163, 0.8673, 0.3943], ["C", "2a", 0.1214, 0.8543, 0.5188], ["C", "2a", 0.1578, 0.0833, 0.2049], ["C", "2a", 0.1632, 0.0604, 0.34], ["C", "2a", 0.1737, 0.0342, 0.5908], ["C", "2a", 0.2151, 0.2401, 0.4137], ["C", "2a", 0.2212, 0.2272, 0.5379], ["C", "2a", 0.2591, 0.7072, 0.1393], ["C", "2a", 0.2758, 0.9647, 0.1515], ["C", "2a", 0.2938, 0.0772, 0.0294], ["C", "2a", 0.3924, 0.9676, 0.9573], ["C", "2a", 0.4047, 0.0131, 0.2363], ["C", "2a", 0.4604, 0.8036, 0.668], ["H", "2a", -0.0033, 0.8281, 0.1608], ["H", "2a", 0.0234, 0.0165, 0.0409], ["H", "2a", 0.0725, 0.7261, 0.3405], ["H", "2a", 0.0833, 0.7032, 0.5585], ["H", "2a", 0.1657, 0.2637, 0.1833], ["H", "2a", 0.1771, 0.0245, 0.6878], ["H", "2a", 0.1739, 0.662, 0.0736], ["H", "2a", 0.2442, 0.6346, 0.2261], ["H", "2a", 0.2512, 0.3921, 0.3732], ["H", "2a", 0.2624, 0.3677, 0.5935], ["H", "2a", 0.3479, 0.6266, 0.1124], ["H", "2a", 0.3516, 0.8058, 0.9204], ["H", "2a", 0.3678, 0.7339, 0.6932], ["H", "2a", 0.4094, 0.0788, 0.883], ["H", "2a", 0.4602, 0.9886, 0.6701], ["H", "2a", 0.4869, 0.929, 0.0133], ["H", "2a", 0.4765, 0.741, 0.5792], ["O", "2a", 0.0805, 0.8532, 0.8583], ["O", "2a", 0.1725, 0.5684, 0.7777], ["O", "2a", 0.232, 0.247, -0.0051], ["O", "2a", 0.4281, 0.2364, 0.2444], ["O", "2a", 0.4751, 0.8693, 0.2893], ["N", "2a", 0.0852, 0.651, 0.83]], "relaxed_in": "r²SCAN+rVV10", "starting_structure": "a measured one from the Crystallography Open Database"}, "ground_state": {"method": "r²SCAN+rVV10", "program": "our DFT code", "energy_above_hull_meV_per_atom": 269, "magnetic_order": "none"}, "notes_on_the_results": {"notes": ["The remaining notes are on the crystal's structure and ground state.", "Its volume ends 5% smaller than in the measured structure from which it began. The calculation leaves out thermal and zero-point expansion."]}, "run_times": {"this_property": ["Our DFT code, r²SCAN+rVV10 single point with density of states (74 atoms, 45 k-points, 300-point k-mesh for the density of states): 7.8 min on 16 vCPUs (Intel Xeon)."]}}